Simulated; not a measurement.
{"formula": "InBO3", "space_group": "R-3c", "property": "point defect", "of": {"defect": "interstitial O"}, "method": {"name": "HSE06 supercell at one k-point, with the atoms held where r²SCAN left them after a search in PBEsol, and corrected for its size", "program": "VASP 6.6.1, with our DFT code for the band gap and the permittivities, and pydefect 0.10.1 for the correction", "known_error": "This sort of defect wasn't checked systematically, but donors' levels deeper than 0.1 eV were 0.3 eV from measured ones on average, and anion vacancies' 0.5 eV."}, "notes": ["Charges from +2 to −2 were calculated, in a supercell of 80 atoms whose images lie 9.7 Å apart. There, at one mean-value k-point, away from Γ, VASP relaxed 16 defect structures with PBEsol, and then, with r²SCAN, the best at each charge that the defect held. A relaxation stops, often at its first step in the second functional, once it is predicted to gain under 4 meV more in the first or 8 meV in the second, and that gain is counted. One that runs out of steps may have up to 50 meV left. The size correction (after Kumagai and Oba) uses a static permittivity of 9.3 to 9.5 by axis.", "Each charge's spin was chosen in PBEsol, at a k-point that splits degenerate levels, so a higher one may be the true one. Only its likeliest places were calculated, so a lower one may have been missed. Only the nearest neighbours are listed, so longer bonds may be left out.", "The remaining notes are on the crystal's structure and ground state.", "The gap in r²SCAN is typically 20 to 30% too narrow, by our tests."], "caution": "Some of these results are doubtful; see the notes after them.", "structure": {"cell": {"a": 4.841, "c": 15.511}, "sites": [["In", "6b", 0, 0, 0], ["B", "6a", 0, 0, 0.25], ["O", "18e", 0.2844, 0, 0.25]], "relaxed_in": "r²SCAN", "starting_structure": "a measured one from the Crystallography Open Database"}, "values": {"host_band_gap_eV": 4.7, "stable_charges": [1, 0, -1, -2], "transition_levels": [{"charges": "+1/0", "above_valence_band_eV": 0.79, "below_conduction_band_eV": 3.91}, {"charges": "0/-1", "above_valence_band_eV": 2.81, "below_conduction_band_eV": 1.89}, {"charges": "-1/-2", "above_valence_band_eV": 2.87, "below_conduction_band_eV": 1.83}]}, "ground_state": {"method": "r²SCAN", "program": "our DFT code", "energy_above_hull_meV_per_atom": 0, "magnetic_order": "none"}, "notes_on_the_results": {"notes": ["VASP then ran HSE06 on five of the defect's structures and on the perfect cell, with the atoms held. Those are the states that were stable in r²SCAN or might become so, and the hybrid hasn't tested any other charge. The valence-band top is the perfect cell's highest level, moved by r²SCAN's step from its k-point to the true top, and the gap of 4.7 eV is HSE06's by our DFT code.", "As the Fermi level rises through the gap, the defect's charge goes from +1 to 0, then −1, then −2. (+1/0) lies 0.79 eV above the valence-band top and 3.91 eV below the conduction-band bottom. (0/−1) lies 2.81 eV above the valence-band top and 1.89 eV below the conduction-band bottom. (−1/−2) lies 2.87 eV above the valence-band top and 1.83 eV below the conduction-band bottom.", "Counting from the valence-band top, the study from r²SCAN's energies, in the same gap, has (+2/+1) at 0.04 eV; (+1/0) at 1.00 eV; (0/−1) at 2.53 eV; (−1/−2) at 2.90 eV.", "At a charge of −2, it has 1 B at 1.43 Å and 2 In at 2.17 to 2.21 Å, and one O atom has moved 0.8 Å away from it. At a charge of −1, with one unpaired electron and 88% of the atoms' spin on two O, it has 1 B at 1.44 Å and 1 In at 2.12 Å, and one O atom has moved 0.8 Å away from it. At a charge of 0, it has 1 B at 1.37 Å and 1 O at 1.45 Å, and one O atom has moved 0.8 Å away from it. At a charge of +1, with one unpaired electron and 73% of the atoms' spin on two O, it has 1 O at 1.37 Å.", "At a charge of +1, HSE06 leaves a force of 1.7 eV/Å, net of any in the perfect cell, on an atom, so that state might gain up to some tenths of an eV by relaxing.", "The charge −1 is stable by only 0.03 eV, which is within this method's error, so it may not be stable at all. HSE06 often makes so wide a gap too narrow, by a few tenths of an eV or, in the widest, by over 2 eV, so levels may lie further from one edge or both than is given, and one just inside the true gap may be missed."]}, "run_times": {"this_property": ["Our DFT code, r²SCAN single point (10 atoms, 108 k-points): 4 s on 4 vCPUs (AMD EPYC 9R45).", "Our DFT code, HSE06 single point (10 atoms, 4×4×4 k-mesh): 5 s on 16 vCPUs (AMD EPYC).", "Our DFT code, r²SCAN single point with band energies (10 atoms, 196 k-points, bands at 4 k-points): 6 s on 4 vCPUs (Intel Xeon 6975P-C).", "Our DFT code, r²SCAN DFPT Γ-point phonons, permittivity and Born charges with their ground state (10 atoms, 108 k-points, further k-points of its own for the field's response): 21 s on 4 vCPUs (Intel Xeon 6975P-C).", "pydefect, finite-size charge corrections, 19 runs: 2 to 3 s each on 4 vCPUs, summing to 45 s.", "Its runs, timed or not, include those on the perfect crystal, and the semilocal search for the defect's structures."]}}